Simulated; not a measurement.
{"formula": "SrLaAuSeS2", "space_group": "Cmcm", "property": "orbital make-up of the electronic states", "method": {"name": "r²SCAN+rVV10, with Löwdin's projections of the states", "program": "our DFT code", "known_error": "In our tests on 61 crystals, our DFT code and VASP agreed within 0.05 eV on a centre and 1 point on a share nine times in ten, but another choice of orbitals often changes a share by 10 to 60% of itself, and typically moves a centre by 0.1 eV, or by 0.3 for an early metal's d and 0.7 for a metal's p."}, "notes": ["Our DFT code projects the states on free atoms' orbitals, made orthogonal by Löwdin's method, and our own script averages over energy, so counts and shares are approximate.", "A shell's centre is the mean energy of the middle 80% of its filled states, over all its element's atoms, and its marks are the means around their 10% and 90% points. Its count includes its share of the bonds, so a formally empty shell has one too.", "Energies are from the valence-band top, and states are counted down to −12 eV, or −17 for La 5d, Se 4p and S 3p. A shell may have gaps between its marks, so its centre is a mean and needn't be a level. Weight in a distant band can pull a mark far out, and the centre too.", "The shares of the highest filled and the lowest empty state are means over any states that are degenerate with them. Those within 0.3 eV can differ, since a flatter band nearby can outweigh that state.", "The rest of the states lies in shells that aren't named, such as most elements' outer s, or in no orbital, as between the atoms. At the lowest empty state it is so large that the named shells are a poor description. Most metals' empty p shells aren't projected on, so their neighbours' counts and shares take in part of that weight.", "The empty d shell of Sr is projected on for the shares, and not for the counts.", "The d shells of Sr and La are wide enough to take in part of the neighbours' states, so their weight in the filled states can be too high.", "The f shell of La is empty in the free atom, so its count is mixed in from other states, and its weight in the filled states depends much on the projection.", "r²SCAN puts the empty f levels of La too low, so their share of the lowest empty states can be too high.", "These states are calculated without spin–orbit coupling, which would split Au 5d and Se 4p.", "The remaining notes are on the crystal's structure and ground state.", "The gap in r²SCAN+rVV10 is typically 20 to 30% too narrow, by our tests."], "values": {"filled_shells": {"La 5d": {"electrons_per_atom": 1.9, "centre_eV": null, "lower_mark_eV": null, "upper_mark_eV": -0.9}, "La 4f": {"electrons_per_atom": 0.2, "centre_eV": -1.38, "lower_mark_eV": -4.1, "upper_mark_eV": -0.3}, "Au 5d": {"electrons_per_atom": 9.6, "centre_eV": -3.71, "lower_mark_eV": -4.7, "upper_mark_eV": -1.0}, "Se 4p": {"electrons_per_atom": 4.9, "centre_eV": -2.46, "lower_mark_eV": -4.8, "upper_mark_eV": -0.5}, "S 3p": {"electrons_per_atom": 4.9, "centre_eV": -2.28, "lower_mark_eV": -4.5, "upper_mark_eV": -0.7}}, "shares_within_0.3_eV_of_the_valence_band_top_percent": {"Se 4p": 36, "S 3p": 29, "Au 5d": 22, "La 4f": 4, "Sr 4d": 3, "La 5d": 3, "the rest": 3}, "shares_within_0.3_eV_of_the_conduction_band_bottom_percent": {"La 5d": 51, "Sr 4d": 19, "S 3p": 7, "Au 5d": 3, "La 4f": 3, "Se 4p": 2, "the rest": 16}, "shares_of_the_highest_filled_state_percent": {"Se 4p": 42, "S 3p": 29, "Au 5d": 20, "La 4f": 4, "Sr 4d": 4, "the rest": 1}, "shares_of_the_lowest_empty_state_percent": {"S 3p": 14, "La 5d": 7, "Se 4p": 6, "Sr 4d": 1, "the rest": 72}}, "structure": {"cell": {"a": 4.129, "b": 13.545, "c": 10.956}, "sites": [["Sr", "4c", 0, 0.2349, 0.25], ["La", "4a", 0, 0, 0], ["Au", "4c", 0, 0.5293, 0.25], ["Se", "4c", 0, 0.9037, 0.25], ["S", "8f", 0, 0.3589, 0.57]], "relaxed_in": "r²SCAN+rVV10", "starting_structure": "a calculated one from the Open Quantum Materials Database"}, "ground_state": {"method": "r²SCAN+rVV10", "program": "our DFT code", "energy_above_hull_meV_per_atom": 104, "magnetic_order": "none"}, "notes_on_the_results": {"notes": ["Part of La 5d lies far down, among the s bands, which pull its lower mark down to −11.2 eV, and can pull its centre too, which comes out at −3.36 eV, so neither is given as a value."]}, "run_times": {"this_property": ["Our DFT code, r²SCAN+rVV10 single point with density of states, 2 runs (12 atoms, 147 k-points, 980-point k-mesh for the density of states): 35 to 38 s each on 16 vCPUs (AMD EPYC).", "Of these, the runs added for the analysis of the shells (methods run: r²SCAN+rVV10) used 10 vCPU-minutes.", "Of these, the runs added for the analysis of the band edges (methods run: r²SCAN+rVV10) used 9.3 vCPU-minutes.", "A calculation may also rest on runs that weren't added for it."]}}